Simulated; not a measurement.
{"material": "amorphous Y₂Zn₂O₅ on GaN", "family": "amorphous insulators on GaN and silicon carbide", "design": {"channel": "GaN", "host": "Zn", "guest": "Y", "share": 0.5, "nitrogen": 0}, "what": "one periodic stack of amorphous Y₂Zn₂O₅ and GaN(0001), with two interfaces", "formula": "Ga120Y26Zn26H18N120O74", "method": "Quenched from the melt with the learned potential PET-MAD, and partly relaxed in r²SCAN with the channel's inner planes held. The barriers use this stack's line-up, HSE06 edges for the channel, and dielectric-dependent PBE0 edges for the vibrating glass. The channel is two mirrored halves, whose backs are capped with hydrogen and face each other across a gap.", "check_against_measurements": {"summary": "Barriers for holes were compared with 18 photoemission values from three groups, mostly of simple oxides on GaN. A change of insulator within one group's values was 0.63 eV off, against 1.03 eV for predicting no change, but among the metal oxides alone it was hardly better than predicting no change. Barriers for electrons failed the same check (1.6 eV off, no better than no change), and oxynitrides, the interface's own dipole and the other properties are unchecked.", "properties": {"barrier for holes": {"bar": "missed, with an error in a change of 0.63 eV, where 0.5 was allowed and predicting no change gives 1.03", "least_change_taken_as_resolved": "0.65 eV"}}, "failed": {"barrier for electrons": "an error in a change of 1.63 eV, against a bar of 0.50 and 1.60 for predicting no change"}}, "known_limit": "Against 12 measured cases on GaN and SiC, ten of this method's conduction edges were within about 0.8 eV, as often high as low. MgO's was about 3 eV too low, and that of an oxide of Al and Ti 1.5 eV too high. So a change in the barrier for electrons between insulators was no better than predicting none.", "caveats": ["By our own rule, a cell is partly crystallised if its cations' strongest Bragg peak is over half a perfect crystal's. Glassy ones have 0.15 to 0.4 of it, and some lie between.", "The hybrid's gaps of these glasses can miss those of real films by about 2 eV either way. Silica's is 9.9 eV against a measured 8.9 (Afanas'ev and Stesmans, 2000), and MgO's barriers on GaN are 2.3 eV for holes and 0.1 for electrons, against a measured 1.2 and 2.8 (Supardan and colleagues, 2019)."], "against_photoemission": "This very pair wasn't compared. In the check's ZnO on GaN, the barrier for holes is 0.71 eV below one group's measured value. This design may miss by another amount.", "quench_ps": 14.1, "partly_crystallised": false, "strongest_bragg_peak_of_the_cations": 0.469, "barriers_ev": {"electrons": 0.405, "holes": 0.977}, "r2scan_gap_at_one_k_point_ev": 1.895, "largest_force_left_ev_angstrom": 0.106, "structure_from_learned_potential": {"lattice_angstrom": [[9.567, 5.524, 0.0], [-9.567, 5.524, 0.0], [0.0, 0.0, 47.414]], "sites_fractional": [["Ga", 0.9977, 0.4968, 0.5903], ["Ga", 0.1525, 0.8198, 0.5915], ["Ga", 0.0063, 0.0004, 0.5928], ["Ga", 0.1691, 0.3302, 0.5894], ["Ga", 0.3326, 0.6695, 0.5903], ["Ga", 0.3311, 0.162, 0.5934], ["Ga", 0.4963, 0.5004, 0.5916], ["Ga", 0.6646, 0.8293, 0.5934], ["Ga", 0.498, 0.9975, 0.594], ["Ga", 0.6658, 0.334, 0.5838], ["Ga", 0.8276, 0.6667, 0.5918], ["Ga", 0.8335, 0.1634, 0.5927], ["N", 0.1628, 0.6615, 0.5771], ["N", 0.3283, 0.9921, 0.5799], ["N", 0.1703, 0.1649, 0.5774], ["N", 0.332, 0.5013, 0.5772], ["N", 0.5029, 0.8369, 0.5785], ["N", 0.4966, 0.3313, 0.5786], ["N", 0.6621, 0.6647, 0.5778], ["N", 0.8336, 0.9971, 0.5795], ["N", 0.6651, 0.1647, 0.5792], ["N", 0.8322, 0.5013, 0.5772], ["N", 0.9937, 0.8298, 0.5777], ["N", 0.9984, 0.3289, 0.5781], ["Ga", 0.1667, 0.6665, 0.5365], ["Ga", 0.3327, 0.9987, 0.538], ["Ga", 0.1668, 0.1657, 0.5367], ["Ga", 0.3332, 0.5005, 0.5366], ["Ga", 0.5012, 0.8341, 0.5374], ["Ga", 0.497, 0.333, 0.5364], ["Ga", 0.6662, 0.667, 0.5371], ["Ga", 0.8336, 0.9989, 0.5379], ["Ga", 0.6664, 0.1639, 0.5366], ["Ga", 0.8351, 0.5025, 0.5358], ["Ga", 0.9994, 0.8334, 0.5369], ["Ga", 0.9998, 0.3324, 0.5369], ["N", 0.0, 0.5, 0.5235], ["N", 0.1667, 0.8333, 0.5235], ["N", 0.0, 0.0, 0.5235], ["N", 0.1667, 0.3333, 0.5235], ["N", 0.3333, 0.6667, 0.5235], ["N", 0.3333, 0.1667, 0.5235], ["N", 0.5, 0.5, 0.5235], ["N", 0.6667, 0.8333, 0.5235], ["N", 0.5, 0.0, 0.5235], ["N", 0.6667, 0.3333, 0.5235], ["N", 0.8333, 0.6667, 0.5235], ["N", 0.8333, 0.1667, 0.5235], ["Ga", 0.0, 0.5, 0.4822], ["Ga", 0.1667, 0.8333, 0.4822], ["Ga", 0.0, 0.0, 0.4822], ["Ga", 0.1667, 0.3333, 0.4822], ["Ga", 0.3333, 0.6667, 0.4822], ["Ga", 0.3333, 0.1667, 0.4822], ["Ga", 0.5, 0.5, 0.4822], ["Ga", 0.6667, 0.8333, 0.4822], ["Ga", 0.5, 0.0, 0.4822], ["Ga", 0.6667, 0.3333, 0.4822], ["Ga", 0.8333, 0.6667, 0.4822], ["Ga", 0.8333, 0.1667, 0.4822], ["N", 0.1667, 0.6667, 0.4687], ["N", 0.3333, 1.0, 0.4687], ["N", 0.1667, 0.1667, 0.4687], ["N", 0.3333, 0.5, 0.4687], ["N", 0.5, 0.8333, 0.4687], ["N", 0.5, 0.3333, 0.4687], ["N", 0.6667, 0.6667, 0.4687], ["N", 0.8333, 1.0, 0.4687], ["N", 0.6667, 0.1667, 0.4687], ["N", 0.8333, 0.5, 0.4687], ["N", 0.0, 0.8333, 0.4687], ["N", 1.0, 0.3333, 0.4687], ["Ga", 0.1667, 0.6667, 0.4274], ["Ga", 0.3333, 1.0, 0.4274], ["Ga", 0.1667, 0.1667, 0.4274], ["Ga", 0.3333, 0.5, 0.4274], ["Ga", 0.5, 0.8333, 0.4274], ["Ga", 0.5, 0.3333, 0.4274], ["Ga", 0.6667, 0.6667, 0.4274], ["Ga", 0.8333, 1.0, 0.4274], ["Ga", 0.6667, 0.1667, 0.4274], ["Ga", 0.8333, 0.5, 0.4274], ["Ga", 0.0, 0.8333, 0.4274], ["Ga", 1.0, 0.3333, 0.4274], ["N", 0.0, 0.5, 0.4139], ["N", 0.1667, 0.8333, 0.4139], ["N", 0.0, 0.0, 0.4139], ["N", 0.1667, 0.3333, 0.4139], ["N", 0.3333, 0.6667, 0.4139], ["N", 0.3333, 0.1667, 0.4139], ["N", 0.5, 0.5, 0.4139], ["N", 0.6667, 0.8333, 0.4139], ["N", 0.5, 0.0, 0.4139], ["N", 0.6667, 0.3333, 0.4139], ["N", 0.8333, 0.6667, 0.4139], ["N", 0.8333, 0.1667, 0.4139], ["Ga", 0.0, 0.5, 0.3727], ["Ga", 0.1667, 0.8333, 0.3727], ["Ga", 0.0, 0.0, 0.3727], ["Ga", 0.1667, 0.3333, 0.3727], ["Ga", 0.3333, 0.6667, 0.3727], ["Ga", 0.3333, 0.1667, 0.3727], ["Ga", 0.5, 0.5, 0.3727], ["Ga", 0.6667, 0.8333, 0.3727], ["Ga", 0.5, 0.0, 0.3727], ["Ga", 0.6667, 0.3333, 0.3727], ["Ga", 0.8333, 0.6667, 0.3727], ["Ga", 0.8333, 0.1667, 0.3727], ["N", 0.1667, 0.6667, 0.3592], ["N", 0.3333, 1.0, 0.3592], ["N", 0.1667, 0.1667, 0.3592], ["N", 0.3333, 0.5, 0.3592], ["N", 0.5, 0.8333, 0.3592], ["N", 0.5, 0.3333, 0.3592], ["N", 0.6667, 0.6667, 0.3592], ["N", 0.8333, 1.0, 0.3592], ["N", 0.6667, 0.1667, 0.3592], ["N", 0.8333, 0.5, 0.3592], ["N", 0.0, 0.8333, 0.3592], ["N", 1.0, 0.3333, 0.3592], ["H", 0.3333, 1.0, 0.3376], ["H", 0.1667, 0.1667, 0.3376], ["H", 0.3333, 0.5, 0.3376], ["H", 0.5, 0.8333, 0.3376], ["H", 0.6667, 0.6667, 0.3376], ["H", 0.6667, 0.1667, 0.3376], ["H", 0.8333, 0.5, 0.3376], ["H", 0.0, 0.8333, 0.3376], ["H", 1.0, 0.3333, 0.3376], ["Ga", 0.0042, 0.5052, 0.0009], ["Ga", 0.1759, 0.8369, 0.0006], ["Ga", 0.0031, 0.002, 0.9974], ["Ga", 0.1717, 0.3384, 1.0], ["Ga", 0.3416, 0.672, 0.0013], ["Ga", 0.3363, 0.1699, 0.0006], ["Ga", 0.5069, 0.5027, 0.0007], ["Ga", 0.6707, 0.8439, 0.9989], ["Ga", 0.5064, 0.0023, 0.0014], ["Ga", 0.6688, 0.3329, 0.9974], ["Ga", 0.8337, 0.6688, 0.9996], ["Ga", 0.8438, 0.173, 0.9996], ["N", 0.1718, 0.6703, 0.014], ["N", 0.3378, 0.0041, 0.0139], ["N", 0.1676, 0.1685, 0.0127], ["N", 0.3389, 0.5018, 0.0137], ["N", 0.5052, 0.8371, 0.0149], ["N", 0.5051, 0.3346, 0.0133], ["N", 0.6709, 0.6737, 0.0131], ["N", 0.8413, 0.005, 0.013], ["N", 0.6748, 0.1722, 0.0132], ["N", 0.8334, 0.5016, 0.0125], ["N", 0.0046, 0.8352, 0.0119], ["N", 0.0076, 0.3406, 0.0138], ["Ga", 0.1674, 0.6671, 0.055], ["Ga", 0.334, 0.0005, 0.0549], ["Ga", 0.1662, 0.1665, 0.0543], ["Ga", 0.3339, 0.4999, 0.0548], ["Ga", 0.5012, 0.8338, 0.0553], ["Ga", 0.5013, 0.3335, 0.0545], ["Ga", 0.6673, 0.6682, 0.0544], ["Ga", 0.8346, 0.0006, 0.0542], ["Ga", 0.6683, 0.1682, 0.0543], ["Ga", 0.8326, 0.4997, 0.0542], ["Ga", 0.0005, 0.834, 0.054], ["Ga", 0.0009, 0.334, 0.0548], ["N", 0.0, 0.5, 0.0683], ["N", 0.1667, 0.8333, 0.0683], ["N", 0.0, 0.0, 0.0683], ["N", 0.1667, 0.3333, 0.0683], ["N", 0.3333, 0.6667, 0.0683], ["N", 0.3333, 0.1667, 0.0683], ["N", 0.5, 0.5, 0.0683], ["N", 0.6667, 0.8333, 0.0683], ["N", 0.5, 0.0, 0.0683], ["N", 0.6667, 0.3333, 0.0683], ["N", 0.8333, 0.6667, 0.0683], ["N", 0.8333, 0.1667, 0.0683], ["Ga", 0.0, 0.5, 0.1096], ["Ga", 0.1667, 0.8333, 0.1096], ["Ga", 0.0, 0.0, 0.1096], ["Ga", 0.1667, 0.3333, 0.1096], ["Ga", 0.3333, 0.6667, 0.1096], ["Ga", 0.3333, 0.1667, 0.1096], ["Ga", 0.5, 0.5, 0.1096], ["Ga", 0.6667, 0.8333, 0.1096], ["Ga", 0.5, 0.0, 0.1096], ["Ga", 0.6667, 0.3333, 0.1096], ["Ga", 0.8333, 0.6667, 0.1096], ["Ga", 0.8333, 0.1667, 0.1096], ["N", 0.1667, 0.6667, 0.1231], ["N", 0.3333, 1.0, 0.1231], ["N", 0.1667, 0.1667, 0.1231], ["N", 0.3333, 0.5, 0.1231], ["N", 0.5, 0.8333, 0.1231], ["N", 0.5, 0.3333, 0.1231], ["N", 0.6667, 0.6667, 0.1231], ["N", 0.8333, 1.0, 0.1231], ["N", 0.6667, 0.1667, 0.1231], ["N", 0.8333, 0.5, 0.1231], ["N", 0.0, 0.8333, 0.1231], ["N", 1.0, 0.3333, 0.1231], ["Ga", 0.1667, 0.6667, 0.1643], ["Ga", 0.3333, 1.0, 0.1643], ["Ga", 0.1667, 0.1667, 0.1643], ["Ga", 0.3333, 0.5, 0.1643], ["Ga", 0.5, 0.8333, 0.1643], ["Ga", 0.5, 0.3333, 0.1643], ["Ga", 0.6667, 0.6667, 0.1643], ["Ga", 0.8333, 1.0, 0.1643], ["Ga", 0.6667, 0.1667, 0.1643], ["Ga", 0.8333, 0.5, 0.1643], ["Ga", 0.0, 0.8333, 0.1643], ["Ga", 1.0, 0.3333, 0.1643], ["N", 0.0, 0.5, 0.1778], ["N", 0.1667, 0.8333, 0.1778], ["N", 0.0, 0.0, 0.1778], ["N", 0.1667, 0.3333, 0.1778], ["N", 0.3333, 0.6667, 0.1778], ["N", 0.3333, 0.1667, 0.1778], ["N", 0.5, 0.5, 0.1778], ["N", 0.6667, 0.8333, 0.1778], ["N", 0.5, 0.0, 0.1778], ["N", 0.6667, 0.3333, 0.1778], ["N", 0.8333, 0.6667, 0.1778], ["N", 0.8333, 0.1667, 0.1778], ["Ga", 0.0, 0.5, 0.2191], ["Ga", 0.1667, 0.8333, 0.2191], ["Ga", 0.0, 0.0, 0.2191], ["Ga", 0.1667, 0.3333, 0.2191], ["Ga", 0.3333, 0.6667, 0.2191], ["Ga", 0.3333, 0.1667, 0.2191], ["Ga", 0.5, 0.5, 0.2191], ["Ga", 0.6667, 0.8333, 0.2191], ["Ga", 0.5, 0.0, 0.2191], ["Ga", 0.6667, 0.3333, 0.2191], ["Ga", 0.8333, 0.6667, 0.2191], ["Ga", 0.8333, 0.1667, 0.2191], ["N", 0.1667, 0.6667, 0.2326], ["N", 0.3333, 1.0, 0.2326], ["N", 0.1667, 0.1667, 0.2326], ["N", 0.3333, 0.5, 0.2326], ["N", 0.5, 0.8333, 0.2326], ["N", 0.5, 0.3333, 0.2326], ["N", 0.6667, 0.6667, 0.2326], ["N", 0.8333, 1.0, 0.2326], ["N", 0.6667, 0.1667, 0.2326], ["N", 0.8333, 0.5, 0.2326], ["N", 0.0, 0.8333, 0.2326], ["N", 1.0, 0.3333, 0.2326], ["H", 0.3333, 1.0, 0.2541], ["H", 0.1667, 0.1667, 0.2541], ["H", 0.3333, 0.5, 0.2541], ["H", 0.5, 0.8333, 0.2541], ["H", 0.6667, 0.6667, 0.2541], ["H", 0.6667, 0.1667, 0.2541], ["H", 0.8333, 0.5, 0.2541], ["H", 0.0, 0.8333, 0.2541], ["H", 1.0, 0.3333, 0.2541], ["Zn", 0.5605, 0.3433, 0.7042], ["O", 0.6648, 0.476, 0.9004], ["Y", 0.6692, 0.7116, 0.9367], ["O", 0.8726, 0.3183, 0.6852], ["Y", 0.9321, 0.6052, 0.6571], ["O", 0.1883, 0.5262, 0.8518], ["O", 0.5096, 0.682, 0.799], ["Y", 0.3961, 0.7263, 0.8371], ["O", 0.668, 0.3347, 0.9574], ["O", 0.3428, 0.853, 0.6869], ["O", 0.6647, 0.819, 0.6327], ["O", 0.6544, 0.1847, 0.7865], ["Zn", 0.191, 0.6661, 0.9448], ["Y", 0.4799, 0.3274, 0.9298], ["Zn", 0.2448, 0.8977, 0.7749], ["Zn", 0.4842, 0.504, 0.8174], ["Y", 0.1021, 0.6194, 0.8788], ["O", 0.0465, 0.4463, 0.7369], ["Y", 0.9859, 0.2466, 0.7184], ["O", 0.9973, 0.0244, 0.8572], ["O", 0.4372, 0.3538, 0.7915], ["O", 0.8673, 0.3374, 0.9133], ["Zn", 0.0206, 0.361, 0.9418], ["O", 0.7999, 0.6428, 0.6299], ["O", 0.6777, 0.8661, 0.9607], ["Zn", 0.0506, 0.5517, 0.7718], ["O", 0.7355, 0.522, 0.6875], ["Zn", 0.2164, 0.8904, 0.8321], ["O", 0.3323, 0.1693, 0.9612], ["O", 0.3415, 0.1509, 0.6318], ["O", 0.8319, 0.6752, 0.9593], ["Zn", 0.342, 0.0017, 0.7112], ["Y", 0.7707, 0.9721, 0.8593], ["Zn", 0.7074, 0.7287, 0.7913], ["Zn", 0.886, 0.5861, 0.8273], ["O", 0.2162, 0.4958, 0.6788], ["O", 0.265, 0.2542, 0.9069], ["O", 0.5364, 0.692, 0.6892], ["Y", 0.4919, 0.8208, 0.6608], ["O", 0.1855, 0.2666, 0.7372], ["Y", 0.8425, 0.5046, 0.9326], ["O", 0.1714, 0.5256, 0.9136], ["O", 0.6931, 0.0628, 0.8918], ["Y", 0.6588, 0.3876, 0.7877], ["O", 0.4762, 0.5819, 0.8541], ["O", 0.0293, 0.1748, 0.6781], ["O", 0.4727, 0.5625, 0.9121], ["O", 0.0478, 0.7143, 0.6936], ["O", 0.2463, 0.0033, 0.867], ["O", 0.3174, 0.7981, 0.872], ["Zn", 0.3242, 0.5158, 0.6436], ["Zn", 0.2072, 0.4256, 0.7568], ["O", 0.5763, 0.9435, 0.8407], ["Y", 0.6374, 0.6119, 0.6611], ["O", 0.0354, 0.0145, 0.6306], ["O", 0.1798, 0.3441, 0.9597], ["O", 0.013, 0.7154, 0.912], ["Y", 0.2608, 0.1853, 0.7722], ["Y", 0.185, 0.6422, 0.7113], ["O", 0.1936, 0.5094, 0.7907], ["O", 0.4828, 0.1322, 0.9148], ["O", 0.7024, 0.5749, 0.8162], ["O", 0.8408, 0.8398, 0.6888], ["Y", 0.0214, 0.3458, 0.6529], ["Y", 0.6044, 0.1156, 0.7445], ["Zn", 0.1655, 0.1718, 0.943], ["O", 0.231, 0.3068, 0.8469], ["Zn", 0.3764, 0.5037, 0.7048], ["Y", 0.0852, 0.3412, 0.8233], ["O", 0.6859, 0.9927, 0.6826], ["Y", 0.2898, 0.4522, 0.8837], ["O", 0.9656, 0.4747, 0.6283], ["Y", 0.6857, 0.1302, 0.9357], ["Y", 0.2373, 0.2149, 0.6628], ["O", 0.5326, 0.8969, 0.7434], ["Y", 0.0015, 0.8569, 0.8796], ["Zn", 0.8431, 0.2725, 0.8756], ["O", 0.8641, 0.1952, 0.8408], ["O", 0.1841, 0.3312, 0.6283], ["Zn", 0.0216, 0.0059, 0.817], ["O", 0.5011, 0.0027, 0.6338], ["O", 0.8194, 0.9177, 0.8069], ["O", 0.8903, 0.5033, 0.7923], ["O", 0.8695, 0.1954, 0.9614], ["O", 0.8145, 0.0802, 0.7423], ["O", 0.8805, 0.4663, 0.8607], ["O", 0.194, 0.8395, 0.96], ["Y", 0.3864, 0.7307, 0.7707], ["O", 0.1131, 0.7797, 0.6294], ["O", 0.0626, 0.1757, 0.7921], ["Zn", 0.0202, 0.826, 0.947], ["O", 0.1703, 0.9872, 0.7996], ["Zn", 0.2203, 0.1582, 0.8672], ["O", 0.2057, 0.0243, 0.6868], ["O", 0.0098, 0.52, 0.9616], ["O", 0.6515, 0.3844, 0.7416], ["O", 0.3399, 0.6836, 0.6288], ["Zn", 0.0211, 0.8717, 0.6947], ["Zn", 0.7476, 0.5804, 0.7281], ["O", 0.5158, 0.5041, 0.9616], ["O", 0.3445, 0.5925, 0.735], ["Zn", 0.3594, 0.0149, 0.9466], ["O", 0.3172, 0.8286, 0.8065], ["O", 0.5111, 0.0078, 0.9633], ["O", 0.0316, 0.7449, 0.8467], ["O", 0.7716, 0.7937, 0.8898], ["O", 0.3474, 0.6727, 0.9629], ["O", 0.3619, 0.0611, 0.7499], ["Zn", 0.6821, 0.3815, 0.8683], ["Y", 0.678, 0.1659, 0.666], ["Zn", 0.8697, 0.0572, 0.7786], ["Zn", 0.6688, 0.1333, 0.8237], ["Y", 0.4693, 0.0248, 0.8749], ["Y", 0.6846, 0.8522, 0.7214], ["O", 0.5359, 0.1575, 0.699], ["O", 0.4256, 0.3822, 0.6862], ["Zn", 0.3503, 0.5186, 0.9465], ["Zn", 0.6193, 0.6093, 0.8794], ["Y", 0.2793, 0.9437, 0.6511], ["O", 0.4784, 0.4954, 0.63], ["Y", 0.8605, 0.9868, 0.6551], ["O", 0.1891, 0.7328, 0.7528], ["O", 0.022, 0.9955, 0.9574], ["O", 0.7361, 0.7195, 0.749], ["O", 0.583, 0.2188, 0.8478], ["O", 0.8318, 0.1611, 0.6318]]}, "structure_after_r2scan": {"lattice_angstrom": [[9.567, 5.524, 0.0], [-9.567, 5.524, 0.0], [0.0, 0.0, 47.414]], "sites_fractional": [["Ga", 0.9966, 0.4987, 0.5905], ["Ga", 0.1518, 0.8191, 0.5911], ["Ga", 0.0041, 0.9987, 0.5934], ["Ga", 0.1682, 0.3293, 0.5896], ["Ga", 0.3301, 0.6672, 0.5906], ["Ga", 0.3293, 0.1605, 0.5939], ["Ga", 0.4955, 0.5, 0.5931], ["Ga", 0.6628, 0.8279, 0.5936], ["Ga", 0.4944, 0.9963, 0.5939], ["Ga", 0.6654, 0.3344, 0.5843], ["Ga", 0.8274, 0.6634, 0.5942], ["Ga", 0.8302, 0.1623, 0.5925], ["N", 0.1624, 0.6607, 0.5767], ["N", 0.327, 0.9924, 0.5795], ["N", 0.1683, 0.1632, 0.5777], ["N", 0.332, 0.5002, 0.5776], ["N", 0.5009, 0.8355, 0.5788], ["N", 0.4952, 0.3307, 0.5793], ["N", 0.6625, 0.6633, 0.5789], ["N", 0.8318, 0.9963, 0.5797], ["N", 0.6625, 0.1638, 0.5791], ["N", 0.8311, 0.5015, 0.5771], ["N", 0.9902, 0.828, 0.5782], ["N", 0.9972, 0.3287, 0.5785], ["Ga", 0.1667, 0.6664, 0.5364], ["Ga", 0.3324, 0.9988, 0.538], ["Ga", 0.1665, 0.1653, 0.537], ["Ga", 0.3335, 0.5005, 0.5369], ["Ga", 0.5009, 0.8339, 0.5376], ["Ga", 0.4967, 0.3331, 0.5369], ["Ga", 0.6667, 0.6667, 0.5378], ["Ga", 0.8334, 0.9986, 0.5381], ["Ga", 0.6661, 0.164, 0.5367], ["Ga", 0.835, 0.503, 0.5361], ["Ga", 0.9981, 0.8328, 0.5374], ["Ga", 0.9998, 0.3326, 0.5372], ["N", 0.0, 0.5, 0.5235], ["N", 0.1667, 0.8333, 0.5235], ["N", 0.0, 0.0, 0.5235], ["N", 0.1667, 0.3333, 0.5235], ["N", 0.3333, 0.6667, 0.5235], ["N", 0.3333, 0.1667, 0.5235], ["N", 0.5, 0.5, 0.5235], ["N", 0.6667, 0.8333, 0.5235], ["N", 0.5, 0.0, 0.5235], ["N", 0.6667, 0.3333, 0.5235], ["N", 0.8333, 0.6667, 0.5235], ["N", 0.8333, 0.1667, 0.5235], ["Ga", 0.0, 0.5, 0.4822], ["Ga", 0.1667, 0.8333, 0.4822], ["Ga", 0.0, 0.0, 0.4822], ["Ga", 0.1667, 0.3333, 0.4822], ["Ga", 0.3333, 0.6667, 0.4822], ["Ga", 0.3333, 0.1667, 0.4822], ["Ga", 0.5, 0.5, 0.4822], ["Ga", 0.6667, 0.8333, 0.4822], ["Ga", 0.5, 0.0, 0.4822], ["Ga", 0.6667, 0.3333, 0.4822], ["Ga", 0.8333, 0.6667, 0.4822], ["Ga", 0.8333, 0.1667, 0.4822], ["N", 0.1667, 0.6667, 0.4687], ["N", 0.3333, 1.0, 0.4687], ["N", 0.1667, 0.1667, 0.4687], ["N", 0.3333, 0.5, 0.4687], ["N", 0.5, 0.8333, 0.4687], ["N", 0.5, 0.3333, 0.4687], ["N", 0.6667, 0.6667, 0.4687], ["N", 0.8333, 1.0, 0.4687], ["N", 0.6667, 0.1667, 0.4687], ["N", 0.8333, 0.5, 0.4687], ["N", 0.0, 0.8333, 0.4687], ["N", 1.0, 0.3333, 0.4687], ["Ga", 0.1667, 0.6667, 0.4274], ["Ga", 0.3333, 1.0, 0.4274], ["Ga", 0.1667, 0.1667, 0.4274], ["Ga", 0.3333, 0.5, 0.4274], ["Ga", 0.5, 0.8333, 0.4274], ["Ga", 0.5, 0.3333, 0.4274], ["Ga", 0.6667, 0.6667, 0.4274], ["Ga", 0.8333, 1.0, 0.4274], ["Ga", 0.6667, 0.1667, 0.4274], ["Ga", 0.8333, 0.5, 0.4274], ["Ga", 0.0, 0.8333, 0.4274], ["Ga", 1.0, 0.3333, 0.4274], ["N", 0.0, 0.5, 0.4139], ["N", 0.1667, 0.8333, 0.4139], ["N", 0.0, 0.0, 0.4139], ["N", 0.1667, 0.3333, 0.4139], ["N", 0.3333, 0.6667, 0.4139], ["N", 0.3333, 0.1667, 0.4139], ["N", 0.5, 0.5, 0.4139], ["N", 0.6667, 0.8333, 0.4139], ["N", 0.5, 0.0, 0.4139], ["N", 0.6667, 0.3333, 0.4139], ["N", 0.8333, 0.6667, 0.4139], ["N", 0.8333, 0.1667, 0.4139], ["Ga", 0.0, 0.5, 0.3727], ["Ga", 0.1667, 0.8333, 0.3727], ["Ga", 0.0, 0.0, 0.3727], ["Ga", 0.1667, 0.3333, 0.3727], ["Ga", 0.3333, 0.6667, 0.3727], ["Ga", 0.3333, 0.1667, 0.3727], ["Ga", 0.5, 0.5, 0.3727], ["Ga", 0.6667, 0.8333, 0.3727], ["Ga", 0.5, 0.0, 0.3727], ["Ga", 0.6667, 0.3333, 0.3727], ["Ga", 0.8333, 0.6667, 0.3727], ["Ga", 0.8333, 0.1667, 0.3727], ["N", 0.1667, 0.6667, 0.3592], ["N", 0.3333, 1.0, 0.3592], ["N", 0.1667, 0.1667, 0.3592], ["N", 0.3333, 0.5, 0.3592], ["N", 0.5, 0.8333, 0.3592], ["N", 0.5, 0.3333, 0.3592], ["N", 0.6667, 0.6667, 0.3592], ["N", 0.8333, 1.0, 0.3592], ["N", 0.6667, 0.1667, 0.3592], ["N", 0.8333, 0.5, 0.3592], ["N", 0.0, 0.8333, 0.3592], ["N", 1.0, 0.3333, 0.3592], ["H", 0.3333, 1.0, 0.3376], ["H", 0.1667, 0.1667, 0.3376], ["H", 0.3333, 0.5, 0.3376], ["H", 0.5, 0.8333, 0.3376], ["H", 0.6667, 0.6667, 0.3376], ["H", 0.6667, 0.1667, 0.3376], ["H", 0.8333, 0.5, 0.3376], ["H", 0.0, 0.8333, 0.3376], ["H", 1.0, 0.3333, 0.3376], ["Ga", 0.0025, 0.5051, 0.001], ["Ga", 0.1746, 0.8369, 0.0005], ["Ga", 0.0018, 0.0018, 0.9977], ["Ga", 0.1693, 0.3377, 0.0002], ["Ga", 0.34, 0.6719, 0.0018], ["Ga", 0.3352, 0.1709, 0.0003], ["Ga", 0.5069, 0.5024, 0.0011], ["Ga", 0.6688, 0.8398, 0.9984], ["Ga", 0.5053, 0.0019, 0.0011], ["Ga", 0.6673, 0.333, 0.9975], ["Ga", 0.8318, 0.6685, 0.9996], ["Ga", 0.8411, 0.1719, 0.9995], ["N", 0.1704, 0.6705, 0.0142], ["N", 0.3368, 0.0046, 0.0137], ["N", 0.1666, 0.1685, 0.0128], ["N", 0.3378, 0.5012, 0.0138], ["N", 0.505, 0.8372, 0.0147], ["N", 0.5039, 0.3337, 0.0135], ["N", 0.6702, 0.6727, 0.0136], ["N", 0.8388, 0.0035, 0.0127], ["N", 0.6731, 0.1719, 0.0131], ["N", 0.832, 0.5014, 0.0127], ["N", 0.0035, 0.8351, 0.012], ["N", 0.0054, 0.3399, 0.0138], ["Ga", 0.1671, 0.6672, 0.055], ["Ga", 0.334, 0.0007, 0.0547], ["Ga", 0.1661, 0.1665, 0.0543], ["Ga", 0.3337, 0.4998, 0.0548], ["Ga", 0.5014, 0.8341, 0.0551], ["Ga", 0.5011, 0.3332, 0.0545], ["Ga", 0.6673, 0.6682, 0.0545], ["Ga", 0.834, 0.0003, 0.054], ["Ga", 0.668, 0.1681, 0.0542], ["Ga", 0.8322, 0.4997, 0.0542], ["Ga", 0.0002, 0.8338, 0.054], ["Ga", 0.0006, 0.3339, 0.0547], ["N", 0.0, 0.5, 0.0683], ["N", 0.1667, 0.8333, 0.0683], ["N", 0.0, 0.0, 0.0683], ["N", 0.1667, 0.3333, 0.0683], ["N", 0.3333, 0.6667, 0.0683], ["N", 0.3333, 0.1667, 0.0683], ["N", 0.5, 0.5, 0.0683], ["N", 0.6667, 0.8333, 0.0683], ["N", 0.5, 0.0, 0.0683], ["N", 0.6667, 0.3333, 0.0683], ["N", 0.8333, 0.6667, 0.0683], ["N", 0.8333, 0.1667, 0.0683], ["Ga", 0.0, 0.5, 0.1096], ["Ga", 0.1667, 0.8333, 0.1096], ["Ga", 0.0, 0.0, 0.1096], ["Ga", 0.1667, 0.3333, 0.1096], ["Ga", 0.3333, 0.6667, 0.1096], ["Ga", 0.3333, 0.1667, 0.1096], ["Ga", 0.5, 0.5, 0.1096], ["Ga", 0.6667, 0.8333, 0.1096], ["Ga", 0.5, 0.0, 0.1096], ["Ga", 0.6667, 0.3333, 0.1096], ["Ga", 0.8333, 0.6667, 0.1096], ["Ga", 0.8333, 0.1667, 0.1096], ["N", 0.1667, 0.6667, 0.1231], ["N", 0.3333, 1.0, 0.1231], ["N", 0.1667, 0.1667, 0.1231], ["N", 0.3333, 0.5, 0.1231], ["N", 0.5, 0.8333, 0.1231], ["N", 0.5, 0.3333, 0.1231], ["N", 0.6667, 0.6667, 0.1231], ["N", 0.8333, 1.0, 0.1231], ["N", 0.6667, 0.1667, 0.1231], ["N", 0.8333, 0.5, 0.1231], ["N", 0.0, 0.8333, 0.1231], ["N", 1.0, 0.3333, 0.1231], ["Ga", 0.1667, 0.6667, 0.1643], ["Ga", 0.3333, 1.0, 0.1643], ["Ga", 0.1667, 0.1667, 0.1643], ["Ga", 0.3333, 0.5, 0.1643], ["Ga", 0.5, 0.8333, 0.1643], ["Ga", 0.5, 0.3333, 0.1643], ["Ga", 0.6667, 0.6667, 0.1643], ["Ga", 0.8333, 1.0, 0.1643], ["Ga", 0.6667, 0.1667, 0.1643], ["Ga", 0.8333, 0.5, 0.1643], ["Ga", 0.0, 0.8333, 0.1643], ["Ga", 1.0, 0.3333, 0.1643], ["N", 0.0, 0.5, 0.1778], ["N", 0.1667, 0.8333, 0.1778], ["N", 0.0, 0.0, 0.1778], ["N", 0.1667, 0.3333, 0.1778], ["N", 0.3333, 0.6667, 0.1778], ["N", 0.3333, 0.1667, 0.1778], ["N", 0.5, 0.5, 0.1778], ["N", 0.6667, 0.8333, 0.1778], ["N", 0.5, 0.0, 0.1778], ["N", 0.6667, 0.3333, 0.1778], ["N", 0.8333, 0.6667, 0.1778], ["N", 0.8333, 0.1667, 0.1778], ["Ga", 0.0, 0.5, 0.2191], ["Ga", 0.1667, 0.8333, 0.2191], ["Ga", 0.0, 0.0, 0.2191], ["Ga", 0.1667, 0.3333, 0.2191], ["Ga", 0.3333, 0.6667, 0.2191], ["Ga", 0.3333, 0.1667, 0.2191], ["Ga", 0.5, 0.5, 0.2191], ["Ga", 0.6667, 0.8333, 0.2191], ["Ga", 0.5, 0.0, 0.2191], ["Ga", 0.6667, 0.3333, 0.2191], ["Ga", 0.8333, 0.6667, 0.2191], ["Ga", 0.8333, 0.1667, 0.2191], ["N", 0.1667, 0.6667, 0.2326], ["N", 0.3333, 1.0, 0.2326], ["N", 0.1667, 0.1667, 0.2326], ["N", 0.3333, 0.5, 0.2326], ["N", 0.5, 0.8333, 0.2326], ["N", 0.5, 0.3333, 0.2326], ["N", 0.6667, 0.6667, 0.2326], ["N", 0.8333, 1.0, 0.2326], ["N", 0.6667, 0.1667, 0.2326], ["N", 0.8333, 0.5, 0.2326], ["N", 0.0, 0.8333, 0.2326], ["N", 1.0, 0.3333, 0.2326], ["H", 0.3333, 1.0, 0.2541], ["H", 0.1667, 0.1667, 0.2541], ["H", 0.3333, 0.5, 0.2541], ["H", 0.5, 0.8333, 0.2541], ["H", 0.6667, 0.6667, 0.2541], ["H", 0.6667, 0.1667, 0.2541], ["H", 0.8333, 0.5, 0.2541], ["H", 0.0, 0.8333, 0.2541], ["H", 1.0, 0.3333, 0.2541], ["Zn", 0.541, 0.3392, 0.7067], ["O", 0.6662, 0.4822, 0.9014], ["Y", 0.6637, 0.6998, 0.9336], ["O", 0.8575, 0.3395, 0.6806], ["Y", 0.8948, 0.5593, 0.6628], ["O", 0.1832, 0.5319, 0.8523], ["O", 0.4764, 0.6643, 0.8003], ["Y", 0.3856, 0.7338, 0.8388], ["O", 0.6654, 0.3346, 0.9575], ["O", 0.337, 0.8542, 0.6875], ["O", 0.6589, 0.818, 0.6331], ["O", 0.6525, 0.1928, 0.7874], ["Zn", 0.1886, 0.6676, 0.9449], ["Y", 0.475, 0.3341, 0.9286], ["Zn", 0.2219, 0.8957, 0.7741], ["Zn", 0.4325, 0.4791, 0.8227], ["Y", 0.0938, 0.6231, 0.8793], ["O", 0.0207, 0.4485, 0.7354], ["Y", 0.9655, 0.2496, 0.7172], ["O", 0.9953, 0.0376, 0.8569], ["O", 0.4188, 0.3507, 0.7936], ["O", 0.8669, 0.3419, 0.9136], ["Zn", 0.0155, 0.3618, 0.942], ["O", 0.7905, 0.6244, 0.6321], ["O", 0.6706, 0.8462, 0.9603], ["Zn", 0.0129, 0.5515, 0.7696], ["O", 0.712, 0.5206, 0.6926], ["Zn", 0.2062, 0.8982, 0.8312], ["O", 0.3303, 0.1736, 0.9609], ["O", 0.3321, 0.1467, 0.6325], ["O", 0.8286, 0.6743, 0.9596], ["Zn", 0.3303, 0.0047, 0.711], ["Y", 0.7641, 0.9772, 0.86], ["Zn", 0.666, 0.7526, 0.7886], ["Zn", 0.8813, 0.5902, 0.8284], ["O", 0.1996, 0.4925, 0.6789], ["O", 0.252, 0.2524, 0.9056], ["O", 0.5189, 0.6912, 0.6897], ["Y", 0.4822, 0.8205, 0.6598], ["O", 0.1538, 0.2629, 0.7383], ["Y", 0.8377, 0.506, 0.9326], ["O", 0.1654, 0.5323, 0.9137], ["O", 0.688, 0.0719, 0.8913], ["Y", 0.6321, 0.3775, 0.7946], ["O", 0.4692, 0.6013, 0.8568], ["O", 0.0133, 0.1764, 0.6781], ["O", 0.4589, 0.5453, 0.9141], ["O", 0.0384, 0.7105, 0.691], ["O", 0.2434, 0.0154, 0.8652], ["O", 0.3073, 0.8061, 0.8731], ["Zn", 0.319, 0.5121, 0.6449], ["Zn", 0.1735, 0.4235, 0.7568], ["O", 0.5684, 0.946, 0.8411], ["Y", 0.6361, 0.6212, 0.6627], ["O", 0.0265, 0.014, 0.6316], ["O", 0.1735, 0.3429, 0.96], ["O", 0.0055, 0.7221, 0.9117], ["Y", 0.2455, 0.1882, 0.7715], ["Y", 0.1779, 0.6461, 0.7102], ["O", 0.152, 0.5058, 0.7902], ["O", 0.4755, 0.1353, 0.9145], ["O", 0.672, 0.5309, 0.8348], ["O", 0.8226, 0.8369, 0.6889], ["Y", 0.013, 0.3438, 0.6507], ["Y", 0.5836, 0.1162, 0.7465], ["Zn", 0.1615, 0.1723, 0.9425], ["O", 0.2466, 0.3295, 0.8445], ["Zn", 0.3588, 0.5008, 0.7052], ["Y", 0.0748, 0.3473, 0.8243], ["O", 0.6763, 0.9967, 0.6827], ["Y", 0.2869, 0.4612, 0.8853], ["O", 0.9586, 0.4755, 0.6279], ["Y", 0.6802, 0.1391, 0.9353], ["Y", 0.2219, 0.2071, 0.6632], ["O", 0.5173, 0.8951, 0.7466], ["Y", 0.0038, 0.8706, 0.88], ["Zn", 0.8304, 0.2756, 0.8756], ["O", 0.8582, 0.1981, 0.8408], ["O", 0.1806, 0.3299, 0.6285], ["Zn", 0.005, 0.0064, 0.8166], ["O", 0.4919, 0.0015, 0.6337], ["O", 0.8012, 0.9218, 0.8068], ["O", 0.8588, 0.5349, 0.7898], ["O", 0.8615, 0.194, 0.9614], ["O", 0.7983, 0.0847, 0.7423], ["O", 0.8821, 0.466, 0.8599], ["O", 0.1911, 0.8404, 0.96], ["Y", 0.3576, 0.724, 0.7715], ["O", 0.1113, 0.7784, 0.6281], ["O", 0.0492, 0.1792, 0.7934], ["Zn", 0.0157, 0.8267, 0.947], ["O", 0.1529, 0.9893, 0.7984], ["Zn", 0.2155, 0.1705, 0.8653], ["O", 0.1875, 0.0167, 0.6873], ["O", 0.0061, 0.5212, 0.962], ["O", 0.6181, 0.3735, 0.7462], ["O", 0.3328, 0.6778, 0.629], ["Zn", 0.0006, 0.8593, 0.6931], ["Zn", 0.7092, 0.5667, 0.7348], ["O", 0.5158, 0.5014, 0.9624], ["O", 0.3228, 0.5868, 0.7359], ["Zn", 0.3562, 0.018, 0.9464], ["O", 0.3024, 0.8315, 0.8064], ["O", 0.5083, 0.0082, 0.963], ["O", 0.0236, 0.7518, 0.8474], ["O", 0.7709, 0.7995, 0.8874], ["O", 0.3409, 0.6697, 0.9635], ["O", 0.3464, 0.0624, 0.7501], ["Zn", 0.6778, 0.3992, 0.8652], ["Y", 0.6605, 0.1636, 0.6651], ["Zn", 0.8605, 0.0701, 0.7786], ["Zn", 0.6643, 0.1329, 0.824], ["Y", 0.4613, 0.034, 0.8742], ["Y", 0.6649, 0.857, 0.7213], ["O", 0.5284, 0.1585, 0.7002], ["O", 0.3997, 0.3694, 0.6888], ["Zn", 0.3488, 0.5167, 0.9484], ["Zn", 0.6428, 0.6202, 0.8696], ["Y", 0.2626, 0.9357, 0.6515], ["O", 0.4772, 0.4983, 0.6316], ["Y", 0.8499, 0.988, 0.6552], ["O", 0.169, 0.733, 0.7519], ["O", 0.0216, 0.997, 0.9579], ["O", 0.7064, 0.7222, 0.7502], ["O", 0.5782, 0.2238, 0.8464], ["O", 0.8202, 0.1573, 0.6317]]}, "definitions": "The barrier for holes is the channel's valence edge less the insulator's, and that for electrons is the insulator's conduction edge less the channel's. By our own rule, the glass's valence edge passes over one filled level for every 20 anions, which in oxides usually puts it 0.2 to 0.7 eV under the highest, and with nitrogen can put it further. Its conduction edge passes over up to as many empty levels that are spread over fewer than ten atoms.", "run_times": ["r²SCAN and HSE06 on the channel's crystal (4 atoms): 11 s on 16 vCPUs (Intel Xeon).", "melt, quench and vibrations of the glass with PET-MAD, 6 runs (117 atoms): 1,657 to 2,624 s each on 4 vCPUs (AMD EPYC).", "r²SCAN relaxation of the glass in the DFT code, 6 runs (117 atoms): 136 to 1,255 s each on 16 vCPUs (AMD EPYC, Intel Xeon).", "levels of the glass in the DFT code, once with HSE06 and twice with dielectric-dependent PBE0, 6 runs (117 atoms): 314 to 1,320 s each on 16 vCPUs (AMD EPYC, Intel Xeon).", "melt and quench of the insulator on the channel with PET-MAD, 10 runs (294 atoms): 1,247 to 6,400 s each on 16 vCPUs (AMD EPYC, Intel Xeon).", "r²SCAN relaxation of the stack in the DFT code, 10 runs (384 atoms): 388 to 863 s each on 16 vCPUs (Intel Xeon)."]}